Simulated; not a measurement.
{"formula": "CdInCrS4", "space_group": "Imma", "property": "electric field gradients and quadrupole couplings", "method": {"name": "r²SCAN", "program": "dft", "known_error": "In our tests on 74 crystals, none a known magnet or with a U, 83 quadrupole couplings lay typically 10% from the measured ones, but small ones can be far off, and in four salts with nearly degenerate d orbitals Fe's Mössbauer splittings were mostly 1.6 to 3 times too large."}, "notes": ["The gradients are for atoms at rest. Vzz is the tensor's principal value of largest size. A coupling is the size of eQVzz/h, for the isotope's tabulated quadrupole moment Q (Stone, IAEA, INDC(NDS)-0833, 2021). A site's number counts its element's sites in the structure's order.", "Spin–orbit coupling is left out, which can move the gradients at and beside In. In our tests it moved some heavy elements' by next to nothing, and Bi's in Bi₂Se₃ by over half.", "The gradients are those of the magnetic state, whose order, uneven filling of the orbitals or slight distortion can give a site a gradient or an asymmetry that the structure's symmetry forbids. Where it makes a site's atoms differ, the largest is given. An NQR line leaves out the hyperfine field of that order, which would split it.", "The remaining notes are on the crystal's structure and ground state.", "r²SCAN can choose the wrong magnetic order, or give one to a crystal that really has none."], "caution": "The crystal's structure or ground state is in some doubt; see the notes after the results.", "structure": {"cell": {"a": 7.408, "b": 7.521, "c": 10.71}, "sites": [["Cd", "4e", 0, 0.25, 0.6264], ["In", "4a", 0, 0, 0], ["Cr", "4c", 0.25, 0.25, 0.25], ["S", "8h", 0, 0.0342, 0.2453], ["S", "8i", 0.2379, 0.25, 0.0227]], "relaxed_in": "r²SCAN", "starting_structure": "a calculated one from the Materials Project"}, "values": {"sites": {"Cd": {"Vzz_1e21_V_per_m2": 1.97, "asymmetry": 0.07}, "In": {"Vzz_1e21_V_per_m2": 4.39, "asymmetry": 0.6, "Vzz_axis": "at 78° to its shortest bond (to S)", "isotope": "115In", "quadrupole_coupling_size_MHz": 81.9, "highest_NQR_line_MHz": 13.2}, "Cr": {"Vzz_1e21_V_per_m2": -0.97, "asymmetry": 0.77, "isotope": "53Cr", "quadrupole_coupling_size_MHz": 3.52, "highest_NQR_line_MHz": 1.92}, "S1": {"Vzz_1e21_V_per_m2": 2.86, "asymmetry": 0.48, "isotope": "33S", "quadrupole_coupling_size_MHz": 4.79, "highest_NQR_line_MHz": 2.49}, "S2": {"Vzz_1e21_V_per_m2": 1.71, "asymmetry": 0.47, "isotope": "33S", "quadrupole_coupling_size_MHz": 2.86, "highest_NQR_line_MHz": 1.48}}}, "ground_state": {"method": "r²SCAN", "program": "dft", "energy_above_hull_meV_per_atom": 24, "magnetic_order": "antiferromagnetic"}, "notes_on_the_results": {"notes": ["By Löwdin's projections, In's p orbital along the axis of Vzz holds 0.51 electrons, and the two across it 0.53 each on average. These counts move charge from anions to cations, so they compare only between sites with like neighbours, and to about 0.03 electron. In our tests an imbalance of under 0.2 electron followed the gradient poorly.", "The remaining notes are on the crystal's structure and ground state.", "Without a U, the gap in r²SCAN of a compound with moments on an open d shell can be several times too narrow."]}, "run_times": {"this_property": ["r²SCAN single point with electric field gradients (28 atoms, 64 k-points, spin-polarised): 36 s on 16 vCPUs (Intel Xeon).", "r²SCAN single point (28 atoms, 64 k-points, spin-polarised): 70 s on 16 vCPUs (Intel Xeon).", "Together these used 28 vCPU-minutes."]}}